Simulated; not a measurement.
{"what": "the N 1s, O 1s and Ti 2p XPS lines at a defect", "defect": "a vacancy of Ti", "place": "in the electrode's outer plane at interface 1", "stack": "monoclinic ZrO₂(010) between TiN(001) electrodes with 5.5 more O per nm²", "series": ["XPS lines: The electrode's outermost Ti site at interface 1, in a stack of monoclinic ZrO₂(010) between TiN(001) electrodes with 5.5 more O per nm², by what takes it", "XPS lines: A vacancy of Ti, in a stack of monoclinic ZrO₂(010) between TiN(001) electrodes with 5.5 more O per nm², by its depth"], "model": "The clean cell has 300 atoms and an area of 108 Å², with sides of 10.7 and 10.8 Å. It repeats the electrode and the oxide with no vacuum, so it's a shorted capacitor with two interfaces, whose outer planes of metal are 22.0 Å apart. The electrode is 5 atomic planes of rock-salt TiN(001). It's strained by +3.3% and −2.3% in the plane, to fit the oxide, which has r²SCAN's lattice. The oxide has 6 O atoms beyond its formula for each interface. From interface 1 to 2, its planes of 8 cations have 14, 16, 16, 16, 16, 16, 16 and 14 O atoms before, between and after them. The learned potential PET-MAD annealed its faces from 2200 K, with springs that kept the electrode whole and the layers from mixing. r²SCAN took the lowest of 3 such stacks, tried 14 local disturbances on it (none of the last round lowered it by over 0.06 eV), and relaxed its atoms and period. It is one model, and a real interface has many structures.", "method": "XPS binding energies by ΔSCF in VASP 6.6.1, with plane waves to 420 eV and PAW potentials, in the meta-GGA r²SCAN, the meta-GGA LAK and the GGA PBEsol, each self-consistent. A binding energy is the total energy with one core electron taken from one atom, less the ground state's, with the atoms held. The valence electrons relax about the hole. The hole is spherical and has no spin, and the other core electrons are frozen, so there are no multiplets, spin–orbit splittings, satellites or widths. The structures were relaxed beforehand in our DFT code's r²SCAN. The runs have the one k-point (¼, ¼, 0), 0.2 eV of Gaussian smearing and no spin. The electron goes to the Fermi level, so the cell stays neutral. The hole's periodic images are removed by this study's own model of a Gaussian charge between grounded plates, with the oxide's calculated optical permittivity. The metal's electrons screen the hole, partly on its own atom, whose gain is counted in the bands within about 1 eV of the Fermi level. Holes are made only in the metal and within about 5.5 Å of it, since in so small a cell a further one and its images can pull the oxide's conduction band down to the Fermi level. The defect has the lowest form that a search found near its site, from starts that were built by rule or proposed by learned potentials. It's named as it was built, and its bonds show what it became. Only a few of the added and near atoms have a hole. Most near ones were picked for a bond to an added atom or for the largest change of their potential in our DFT code, so they aren't typical. The Fermi level sets its charge. Its own images are removed by that model too, with the static permittivity and a charge that is fitted to the far atoms' levels. The PAW files are N, O, Ti_sv and Zr_sv. Where mixing didn't settle, a run went on by direct minimisation, and any error from FEXCP is that first try's.", "known_errors": "Against measurements, this study's HSE06 values (r²SCAN's at metals) were off on average by 0.32 eV (28.4%) in 55 shifts of atoms at interfaces or defects (with the right sign in 50 of the 51 of 0.3 eV or more), 0.33 eV (12.1%) in 16 shifts between layers (with the right sign in 16 of the 16 of 0.3 eV or more) and 0.42 eV (42% of a typical shift of 1 eV) in 38 lines counted from another element's or from a metal's Fermi level. Our marks are 25% with nine right signs in ten for each of the first two groups, and 0.5 eV for the third. By those, the first misses. Without GeO₂'s values, whose miss led us to change Ge's PAW file, the first group was 0.29 eV (26.6%) off, and the first misses. 49 more measured values have no calculated one. A measured peak's assignment to a bonding is itself often inferred, and some were measured on another shell, as Ga's and Ge's 3d. Of the shifts in the first two groups, O's 12 were 0.50 eV (32.1%) off. As a test of the frozen core, HSE06's shifts between gas molecules were set against all-electron ΔSCF in PySCF: N 1s was, on average over 5 shifts, 0.07 eV (2%) off; O 1s was, on average over 15 shifts, 0.02 eV (1%) off; Ti 2p was, in one shift, 0.29 eV (7%) too large. The oxide's binding energies include this model's interface dipole, and are probably too high: against 18 measurements, such stacks' barriers for electrons in our DFT code's HSE06 were 0.8 eV off on average (25%) with oxidised interfaces and 1.3 eV (42%) with stoichiometric ones, mostly too low. In r²SCAN, in two stacks on Ru, a 4 × 4 mesh of k-points lowered the metal's line by 0.12 to 0.13 eV, which can be most of a metal atom's shift, and six of the oxide's by up to 0.06 eV (6% of a shift of 1 eV). In four stacks, twice the area moved eight of the oxide's lines by −0.07 to +0.12 eV. It raised most those whose hole draws part of an electron into the oxide, as happens where the barrier is low. ", "notes": ["With the defect, Ti113 lies 1.6 Å from its own site in the clean stack; 4 bonds beyond the defect's own atoms have formed or broken, so the changes include a rearrangement of the stack."], "conventions": "A shift is positive where the binding energy is higher, and counts from a layer's mean line in the clean stack: N 1s and Ti 2p from that of the electrode and O 1s from that of the monoclinic ZrO₂(010). A mean line is that of the layer's regular inner atoms, with their mean initial state and the mean screening of up to three of them. In the oxide they are those 3 to 5.5 Å from the metal, which screens them more than it would a thick film, and so unevenly that this zero is uncertain by a few tenths of an eV. A shift's initial-state part is that of the core's Kohn–Sham level in the ground state, and its final-state part is the rest, which comes from how the hole is screened. Each binding energy is calculated as a difference from the same line in a gas, and put on an absolute scale by the measured N 1s at 405.56 eV in NH₃ (as given in Huang, J. Chem. Theory Comput., 20, 7990, 2024), O 1s at 539.9 eV in H₂O (as given in Huang, J. Chem. Theory Comput., 20, 7990, 2024) and Ti 2p₃/₂ at 465.4 eV in TiCl₄ (as given in Kahk, Faraday Discuss., 236, 364, 2022). A shift uses no measured value. Bader charges are our DFT code's, in r²SCAN, without the hole. Atoms keep their numbers in the clean stack. A depth counts from the plane that divides two layers, which an interface's own atoms can lie on either side of. Added atoms follow the last. A change is an atom's binding energy with the defect, less its own in the clean stack. Places in Å count from the defect's centre, with z across the layers.", "mean_lines_of_the_clean_stack": [{"line": "Ti 2p", "layer": "electrode", "inner_atoms": 12, "of_which_a_hole_counts_in_the_mean": 1, "shift_eV": "the zero", "Ti 2p₃/₂ binding energy from the Fermi level, eV": {"r²SCAN": 455.04, "LAK": 454.92, "PBEsol": 455.49}, "standard_deviation_of_their_initial_state_shifts_in_PBEsol_eV": 0.02}, {"line": "N 1s", "layer": "electrode", "inner_atoms": 12, "of_which_a_hole_counts_in_the_mean": 1, "shift_eV": "the zero", "N 1s binding energy from the Fermi level, eV": {"r²SCAN": 397.18, "LAK": 397.12, "PBEsol": 397.4}, "standard_deviation_of_their_initial_state_shifts_in_PBEsol_eV": 0.03}, {"line": "O 1s", "layer": "monoclinic ZrO₂(010)", "inner_atoms": 32, "of_which_a_hole_counts_in_the_mean": 3, "shift_eV": "the zero", "O 1s binding energy from the Fermi level, eV": {"r²SCAN": 530.52, "LAK": 530.48, "PBEsol": 530.59}, "standard_deviation_of_their_initial_state_shifts_in_PBEsol_eV": 0.24, "part of the line that is screening by the other layers, in the continuum model, eV": -0.26}], "the_same_atoms_in_the_clean_stack": [{"atom": "N108", "place": "in the electrode's outer plane at interface 1", "bonds_angstrom": {"Ti93": 2.087, "Ti120": 2.093, "Ti113": 2.115, "Ti112": 2.16, "Ti119": 2.188}, "bader_charge": -1.65, "N 1s shift, eV": {"r²SCAN": -0.68, "LAK": -0.7, "PBEsol": -0.65}, "parts_of_PBEsol's_shift_eV": {"initial_state": -0.59, "final_state": -0.06}, "N 1s binding energy from the Fermi level, eV": {"r²SCAN": 396.5, "LAK": 396.41, "PBEsol": 396.75}}, {"atom": "O290", "place": "1.9 Å into the monoclinic ZrO₂(010) from the electrode's outer plane at interface 1", "bonds_angstrom": {"Ti112": 1.822, "Zr129": 2.0}, "bond_angles_degrees": [122], "bader_charge": -1.2, "O 1s shift, eV": {"r²SCAN": -0.72, "LAK": -0.67, "PBEsol": -0.72}, "parts_of_PBEsol's_shift_eV": {"initial_state": -0.13, "final_state": -0.59}, "O 1s binding energy from the Fermi level, eV": {"r²SCAN": 529.8, "LAK": 529.81, "PBEsol": 529.88}, "its_gain_of_electrons_with_the_hole_in_r²SCAN": 0.0}, {"atom": "Ti113", "place": "in the electrode's outer plane at interface 1", "bonds_angstrom": {"O293": 1.951, "N102": 2.07, "N109": 2.089, "N108": 2.115, "N101": 2.122, "N81": 2.132}, "bader_charge": 2.05, "Ti 2p shift, eV": {"r²SCAN": 0.85, "LAK": 0.91, "PBEsol": 0.7}, "parts_of_PBEsol's_shift_eV": {"initial_state": 0.55, "final_state": 0.15}, "Ti 2p₃/₂ binding energy from the Fermi level, eV": {"r²SCAN": 455.89, "LAK": 455.82, "PBEsol": 456.19}}], "with_the_defect": [{"place": "in the electrode's outer plane at interface 1", "new_bonds_angstrom": {"Ti113–O126": 2.32, "Ti113–O290": 1.78}, "broken_bonds_angstrom": {"N81–Ti113": 3.33, "N102–Ti113": 3.3, "N109–Ti113": 3.64}, "atoms_with_a_hole": [{"atom": "N108", "which": "2.2 Å from the defect's centre", "place": "in the electrode's outer plane at interface 1", "bonds_angstrom": {"Ti93": 1.98, "Ti120": 2.039, "Ti113": 2.048, "Ti119": 2.183}, "bader_charge": -1.57, "N 1s shift, eV": {"r²SCAN": -1.18, "LAK": -1.21, "PBEsol": -1.17}, "parts_of_PBEsol's_shift_eV": {"initial_state": -1.16, "final_state": -0.01}, "N 1s binding energy from the Fermi level, eV": {"r²SCAN": 396.0, "LAK": 395.91, "PBEsol": 396.22}, "change_eV": {"r²SCAN": -0.5, "LAK": -0.51, "PBEsol": -0.53}, "parts_of_PBEsol's_change_eV": {"initial_state": -0.57, "final_state": 0.04}}, {"atom": "O290", "which": "2.0 Å from the defect's centre", "place": "2.0 Å into the monoclinic ZrO₂(010) from the electrode's outer plane at interface 1", "bonds_angstrom": {"Ti113": 1.781, "Zr129": 2.035}, "bond_angles_degrees": [149], "bader_charge": -1.19, "O 1s shift, eV": {"r²SCAN": -0.32, "LAK": -0.25, "PBEsol": -0.34}, "parts_of_PBEsol's_shift_eV": {"initial_state": 0.13, "final_state": -0.47}, "O 1s binding energy from the Fermi level, eV": {"r²SCAN": 530.2, "LAK": 530.24, "PBEsol": 530.25}, "its_gain_of_electrons_with_the_hole_in_r²SCAN": 0.0, "change_eV": {"r²SCAN": 0.4, "LAK": 0.42, "PBEsol": 0.38}, "parts_of_PBEsol's_change_eV": {"initial_state": 0.26, "final_state": 0.12}}, {"atom": "Ti113", "which": "1.7 Å from the defect's centre", "place": "0.8 Å outside the electrode's outer plane at interface 1", "bonds_angstrom": {"O290": 1.781, "O293": 1.889, "N101": 1.935, "N108": 2.048, "O126": 2.321}, "bader_charge": 2.19, "Ti 2p shift, eV": {"r²SCAN": 1.35, "LAK": 1.4, "PBEsol": 1.13}, "parts_of_PBEsol's_shift_eV": {"initial_state": 0.63, "final_state": 0.5}, "Ti 2p₃/₂ binding energy from the Fermi level, eV": {"r²SCAN": 456.39, "LAK": 456.32, "PBEsol": 456.62}, "change_eV": {"r²SCAN": 0.5, "LAK": 0.5, "PBEsol": 0.43}, "parts_of_PBEsol's_change_eV": {"initial_state": 0.08, "final_state": 0.35}}], "near_atoms_angstrom": {"Ti113": [-1.34, -0.75, 0.72], "O290": [-0.16, -0.28, 1.97], "N101": [-2.06, 0.67, -0.37], "N108": [-0.19, -2.19, -0.19], "N107": [2.25, -0.51, -0.28], "N80": [0.04, 0.01, -2.35], "N100": [0.4, 2.32, -0.28], "Ti111": [2.37, 1.51, -0.07], "Ti93": [-0.29, -2.04, -2.16], "Ti86": [-2.0, 0.41, -2.28], "Ti119": [1.92, -2.38, 0.32], "Ti85": [0.33, 2.13, -2.21], "Ti92": [2.08, -0.45, -2.27], "Ti104": [-1.72, 2.67, 0.02], "O125": [2.57, 1.07, 1.78], "Zr129": [1.64, -0.56, 2.88], "O126": [-2.86, 0.59, 1.84]}, "PBEsol's initial-state changes of the near atoms' lines, with no hole, eV": {"Ti113 2p": 0.08, "O290 1s": 0.26, "N101 1s": -0.68, "N108 1s": -0.57, "N107 1s": -0.42, "N80 1s": -0.26, "N100 1s": -0.54, "Ti111 2p": 0.13, "Ti93 2p": 0.19, "Ti86 2p": 0.0, "Ti119 2p": -0.16, "Ti85 2p": 0.02, "Ti92 2p": 0.01, "Ti104 2p": -0.25, "O125 1s": 0.05, "Zr129 3d": 0.07, "O126 1s": 0.07}}], "agreement_of_the_functionals_on_the_changes": {"margin": 0.1, "all methods": {"on_each_atom's_sign": {"agree": 3, "disagree": 0}, "on_each_pair's_order": {"agree": 2, "disagree": 0, "too_close_to_tell": 1}}, "LAK against r²SCAN": {"on_each_atom's_sign": {"agree": 3, "disagree": 0}, "on_each_pair's_order": {"agree": 2, "disagree": 0, "too_close_to_tell": 1}, "mean_difference": 0.00333, "mean_absolute_difference_as_percent_of_the_mean_size": 2.1, "mean_absolute_difference_in_changes_between_atoms_as_percent_of_their_mean_size": 3.0}, "PBEsol against r²SCAN": {"on_each_atom's_sign": {"agree": 3, "disagree": 0}, "on_each_pair's_order": {"agree": 2, "disagree": 0, "too_close_to_tell": 1}, "mean_difference": -0.04, "mean_absolute_difference_as_percent_of_the_mean_size": 8.6, "mean_absolute_difference_in_changes_between_atoms_as_percent_of_their_mean_size": 5.0}}, "median minutes for one hole on 32 CPUs, with each functional starting from the last one's orbitals": {"PBEsol": 13.9, "r²SCAN": 10.0, "LAK": 9.1}, "run_times": ["single points of the ground state in VASP, in PBEsol, then r²SCAN, then LAK, 2 runs (299 to 300 atoms): 2,150 to 2,210 s each on 32 vCPUs (AMD EPYC).", "single points with a core hole in VASP, in PBEsol, then r²SCAN, then LAK, 11 runs (299 to 300 atoms): 1,368 to 3,250 s each on 32 vCPUs (AMD EPYC, Intel Xeon)."]}